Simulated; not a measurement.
{"formula": "ThAl4C4", "space_group": "I4/m", "property": "orbital make-up of the electronic states", "method": {"name": "r²SCAN, with Löwdin's projections of the states", "program": "our DFT code", "known_error": "In our tests on 61 crystals, our DFT code and VASP agreed within 0.05 eV on a centre and 1 point on a share nine times in ten, but another choice of orbitals often changes a share by 10 to 60% of itself, and typically moves a centre by 0.1 eV, or by 0.3 for an early metal's d and 0.7 for a metal's p."}, "notes": ["Our DFT code projects the states on free atoms' orbitals, made orthogonal by Löwdin's method, and our own script averages over energy, so counts and shares are approximate.", "A shell's centre is the mean energy of the middle 80% of its filled states, over all its element's atoms, and its marks are the means around their 10% and 90% points. Its count includes its share of the bonds, so a formally empty shell has one too.", "Energies are from the valence-band top, and states are counted down to −12 eV, or −17 for Th 6d, Al 3p and C 2p. A shell may have gaps between its marks, so its centre is a mean and needn't be a level. Weight in a distant band can pull a mark far out, and the centre too.", "The shares of the highest filled and the lowest empty state are means over any states that are degenerate with them. Those within 0.3 eV can differ, since a flatter band nearby can outweigh that state.", "In reality the 5f states of Th are much changed by spin–orbit coupling and by correlation, which are left out, so their figures are only a rough guide.", "The rest of the states lies in shells that aren't named, such as most elements' outer s, or in no orbital, as between the atoms. Most metals' empty p shells aren't projected on, so their neighbours' counts and shares take in part of that weight.", "The d shell of Th is wide enough to take in part of the neighbours' states, so its weight in the filled states can be too high.", "The f shell of Th is empty in the free atom, so its count is mixed in from other states, and its weight in the filled states depends much on the projection.", "r²SCAN puts the empty f levels of Th too low, so their share of the lowest empty states can be too high.", "These states are calculated without spin–orbit coupling, which would split Th 5f and Th 6d."], "caution": "The crystal's structure or ground state is in some doubt; see the notes after the results.", "structure": {"cell": {"a": 8.223, "c": 3.333}, "sites": [["Th", "2a", 0, 0, 0], ["Al", "8h", 0.1798, 0.3584, 0], ["C", "8h", 0.2475, 0.5892, 0]], "relaxed_in": "r²SCAN", "starting_structure": "a calculated one from the Materials Project"}, "values": {"filled_shells": {"Th 6d": {"electrons_per_atom": 2.1, "centre_eV": null, "lower_mark_eV": null, "upper_mark_eV": -1.1}, "Th 5f": {"electrons_per_atom": 0.8, "centre_eV": -1.98, "lower_mark_eV": -6.2, "upper_mark_eV": -0.6}, "Al 3p": {"electrons_per_atom": 1.5, "centre_eV": null, "lower_mark_eV": null, "upper_mark_eV": -1.5}, "C 2p": {"electrons_per_atom": 3.7, "centre_eV": -2.67, "lower_mark_eV": -5.7, "upper_mark_eV": -0.8}}, "shares_within_0.3_eV_of_the_valence_band_top_percent": {"C 2p": 82, "Th 5f": 8, "Th 6d": 3, "Al 3p": 2, "the rest": 4}, "shares_within_0.3_eV_of_the_conduction_band_bottom_percent": {"Th 6d": 64, "C 2p": 18, "Al 3p": 8, "Th 5f": 4, "the rest": 7}, "shares_of_the_highest_filled_state_percent": {"C 2p": 84, "Th 5f": 11, "the rest": 4}, "shares_of_the_lowest_empty_state_percent": {"Th 6d": 69, "C 2p": 11, "Al 3p": 10, "Th 5f": 2, "the rest": 8}}, "ground_state": {"method": "r²SCAN", "program": "our DFT code", "energy_above_hull_meV_per_atom": 0, "magnetic_order": "none"}, "notes_on_the_results": {"notes": ["Part of Th 6d lies far down, among the s bands, which pull its lower mark down to −11.1 eV, and can pull its centre too, which comes out at −4.40 eV, so neither is given as a value.", "Part of Al 3p lies far down, among the s bands, which pull its lower mark down to −11.6 eV, and can pull its centre too, which comes out at −5.98 eV, so neither is given as a value.", "The remaining notes are on the crystal's structure and ground state.", "In r²SCAN, a gap as narrow as this crystal's is often half the real one, or less."]}, "run_times": {"this_property": ["Our DFT code, r²SCAN single point with density of states (9 atoms, 10×10×10 k-mesh, 18×18×18 k-mesh for the density of states): 20 s on 16 vCPUs (AMD EPYC)."]}}